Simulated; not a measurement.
{"formula": "Ti6BSe2", "space_group": "P-62m", "property": "electric field gradients and quadrupole couplings", "method": {"name": "r²SCAN", "program": "dft", "known_error": "In our tests on 74 crystals, 83 quadrupole couplings of various elements lay typically 10% from the measured ones, and within 25% four times in five, though small ones can be far off."}, "notes": ["The gradients are for atoms at rest. Vzz is the tensor's principal value of largest size. A coupling is the size of eQVzz/h, for the isotope's tabulated quadrupole moment Q (Stone, IAEA, INDC(NDS)-0833, 2021). A site's number counts its element's sites in the structure's order."], "caution": "Some of these results are doubtful; see the notes after them.", "values": {"sites": {"Ti1": {"Vzz_1e21_V_per_m2": -5.12, "asymmetry": 0.62, "isotope": "49Ti", "quadrupole_coupling_size_MHz": 30.6, "highest_NQR_line_MHz": 6.29}, "Ti2": {"Vzz_1e21_V_per_m2": 1.52, "asymmetry": 0.92, "isotope": "49Ti", "quadrupole_coupling_size_MHz": 9.08, "highest_NQR_line_MHz": 1.77}, "B": {"Vzz_1e21_V_per_m2": -0.89, "asymmetry": 0.0, "Vzz_axis": "along c", "isotope": "11B", "quadrupole_coupling_size_MHz": 0.878, "highest_NQR_line_MHz": 0.439}, "Se": {"Vzz_1e21_V_per_m2": -3.52, "asymmetry": 0.0}}}, "structure": {"cell": {"a": 6.677, "c": 3.431}, "sites": [["Ti", "3f", 0.3988, 0, 0], ["Ti", "3g", 0.7658, 0, 0.5], ["B", "1a", 0, 0, 0], ["Se", "2d", "1/3", "2/3", 0.5]], "relaxed_in": "r²SCAN", "starting_structure": "a guess, made by putting other elements into another crystal's structure, and relaxing or resizing it with learned potentials"}, "ground_state": {"method": "r²SCAN", "program": "dft", "energy_above_hull_meV_per_atom": 6, "magnetic_order": "none"}, "notes_on_the_results": {"notes": ["By Löwdin's projections, B's p orbital along the axis of Vzz holds 0.99 electrons, and the two across it 0.96 each on average. These counts move charge from anions to cations, so they compare only between sites with like neighbours, and to about 0.03 electron. In our tests an imbalance of under 0.2 electron followed the gradient poorly.", "At Ti1, Ti2 and Se, a coarser mesh of k-points may change the gradient by up to a quarter, or by 0.04 × 10²¹ V/m² where it is small.", "Where the asymmetry is near 1, Vzz's sign and axis say little."]}, "run_times": {"this_property": ["r²SCAN single point with electric field gradients (9 atoms, 3,456 k-points): 23 s on 16 vCPUs (AMD EPYC).", "r²SCAN single point with electric field gradients (9 atoms, 1,900 k-points): 44 s on 4 vCPUs (AMD EPYC).", "r²SCAN single point (9 atoms, 896 k-points): 37 s on 4 vCPUs (AMD EPYC).", "Together these used 12 vCPU-minutes."]}}